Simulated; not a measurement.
{"formula": "MoCr2PtN", "space_group": "P4/mmm", "property": "orbital make-up of the electronic states", "method": {"name": "r²SCAN, with Löwdin's projections of the states", "program": "our DFT code", "known_error": "In our tests on 61 crystals, our DFT code and VASP agreed within 0.05 eV on a centre and 1 point on a share nine times in ten, but another choice of orbitals often changes a share by 10 to 60% of itself, and typically moves a centre by 0.1 eV, or by 0.3 for an early metal's d and 0.7 for a metal's p."}, "notes": ["Our DFT code projects the states on free atoms' orbitals, made orthogonal by Löwdin's method, and our own script averages over energy, so counts and shares are approximate.", "A shell's centre is the mean energy of the middle 80% of its filled states, over all its element's atoms, and its marks are the means around their 10% and 90% points. Its count includes its share of the bonds, so a formally empty shell has one too.", "What a shell has below the lowest energy that is counted, as in the 2s bands of N, O and F, is left out, so its count can be short.", "Energies are from the Fermi level, and states are counted down to −12 eV. A shell may have gaps between its marks, so its centre is a mean and needn't be a level. Weight in a distant band can pull a mark far out, and the centre too.", "Densities of states are of both spins, and are converged to about 5%, except beside narrow peaks and in dips. Those at the Fermi level are averaged over about 0.1 eV, so beside a steep edge they take in its tail.", "The rest of the states lies in shells that aren't named, such as most elements' outer s, or in no orbital, as between the atoms. Most metals' empty p shells aren't projected on, so their neighbours' counts and shares take in part of that weight.", "These states are calculated without spin–orbit coupling, which would split Pt 5d.", "The remaining notes are on the crystal's structure and ground state.", "r²SCAN can give a metal moments that are too large, or that the real one lacks, and can choose the wrong order."], "values": {"filled_shells": {"Mo 4d": {"electrons_per_atom": 5.0, "centre_eV": -3.13, "lower_mark_eV": -6.9, "upper_mark_eV": -0.5}, "Cr 3d": {"electrons_per_atom": 4.8, "centre_eV": -2.54, "lower_mark_eV": -5.8, "upper_mark_eV": -0.8}, "Pt 5d": {"electrons_per_atom": 8.9, "centre_eV": -3.99, "lower_mark_eV": -5.2, "upper_mark_eV": -1.8}, "N 2p": {"electrons_per_atom": 4.1, "centre_eV": -6.42, "lower_mark_eV": -8.0, "upper_mark_eV": -3.1}}, "states_at_the_fermi_level_per_eV_per_atom": 0.6, "mean_states_per_eV_per_atom_in_ranges_from_the_fermi_level": {"−1.5 to 0 eV": 0.71, "−0.3 to 0 eV": 0.53, "0 to 0.3 eV": 0.79, "0 to 1.5 eV": 0.74}, "shares_at_the_fermi_level_percent": {"Mo 4d": 41, "Cr 3d": 36, "Pt 5d": 12, "N 2p": 4, "the rest": 7}, "states_at_the_fermi_level_per_eV_per_atom_of_its_element": {"Mo 4d": 1.24, "Cr 3d": 0.54, "Pt 5d": 0.36, "N 2p": 0.11}}, "structure": {"cell": {"a": 3.943, "c": 4.062}, "sites": [["Mo", "1a", 0, 0, 0], ["Cr", "2e", 0, 0.5, 0.5], ["Pt", "1c", 0.5, 0.5, 0], ["N", "1b", 0, 0, 0.5]], "relaxed_in": "r²SCAN", "starting_structure": "a calculated one from the Alexandria database"}, "ground_state": {"method": "r²SCAN", "program": "our DFT code", "energy_above_hull_meV_per_atom": 117, "magnetic_order": "antiferromagnetic"}, "notes_on_the_results": {"notes": ["Within 1.5 eV of the Fermi level the density of states, per eV and atom and averaged over about 0.1 eV, is highest (1.02) at −1.20 eV. Within 1.5 eV of the Fermi level it is lowest (0.38) at +1.15 eV."]}, "run_times": {"this_property": ["Our DFT code, r²SCAN single point with density of states (5 atoms, 9×9×9 k-mesh, 4,624-point k-mesh for the density of states, spin-polarised): 22 s on 16 vCPUs (AMD EPYC)."]}}